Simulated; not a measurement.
{"material": "amorphous C₆₃B₃₂H₅ at 2.732 g/cm³", "nominal_atomic_percent": {"B": 32.0, "C": 63.0, "H": 5.0}, "how_its_cells_were_made": "Learned potentials (NEPs) cooled 6 melts of about 104 atoms (starting temperature 4000 K) at 8.7 to 140 K/ps, at the stated density. Of several coolings of each, the amorphous one of lowest energy was annealed by the learned potential PET-MAD. The amorphous ones were 6 from NEP89. VASP, in r²SCAN+rVV10 without spin, then relaxed each glass's atoms at 0 K. Springs hindered gas molecules from forming while it was hot. The density is an input. So fast a quench leaves far more dangling bonds than a real film has, and the composition may really crystallise or unmix.", "cell": "Number 2 of 6. One cell's values scatter about the glass's.", "atoms_in_the_cell": {"B": 33, "C": 65, "H": 5}, "structure": {"method": "A learned potential's quench, last relaxed in r²SCAN+rVV10 by our DFT code.", "cubic_cell_side_angstrom": 8.855, "positions_angstrom": {"B": [[2.88, 5.67, 7.65], [7.25, 5.5, 3.37], [0.48, 1.91, 5.5], [5.47, 6.25, 3.49], [8.82, 2.28, 8.69], [1.93, 1.69, 1.57], [7.85, 3.73, 3.73], [5.96, 3.96, 7.3], [3.75, 0.48, 1.56], [7.05, 1.36, 4.48], [1.23, 6.51, 6.36], [7.47, 6.25, 7.58], [0.91, 5.19, 3.21], [3.15, 2.47, 3.93], [2.4, 3.63, 8.46], [6.9, 1.09, 6.08], [3.3, 5.24, 3.52], [0.51, 3.32, 6.62], [5.76, 4.88, 5.78], [2.15, 1.48, 5.14], [7.32, 4.78, 4.96], [3.43, 8.42, 7.47], [1.08, 8.38, 7.43], [5.34, 3.64, 2.22], [4.42, 2.83, 6.34], [5.13, 6.34, 6.68], [2.84, 4.39, 5.8], [8.81, 3.96, 5.19], [1.31, 2.34, 3.86], [4.06, 1.62, 5.19], [5.58, 1.62, 8.4], [8.27, 1.25, 2.64], [6.16, 8.74, 3.11]], "C": [[6.95, 7.55, 5.42], [3.85, 3.22, 0.06], [5.53, 8.12, 0.18], [7.98, 1.04, 8.5], [4.32, 6.08, 7.99], [7.94, 8.35, 8.82], [1.66, 2.12, 6.59], [1.5, 8.28, 1.55], [6.05, 8.82, 4.93], [0.97, 7.13, 0.92], [7.6, 7.75, 1.36], [2.28, 0.27, 8.19], [5.69, 1.05, 2.13], [2.2, 8.68, 5.23], [4.86, 2.9, 7.89], [8.26, 0.85, 5.3], [4.0, 7.8, 2.17], [4.65, 0.22, 5.26], [6.01, 2.34, 2.59], [1.22, 8.64, 2.97], [5.98, 5.77, 1.0], [4.58, 4.0, 5.36], [6.71, 0.93, 7.6], [8.63, 6.36, 3.07], [0.61, 3.8, 3.81], [6.54, 6.16, 4.75], [3.98, 6.5, 4.18], [7.22, 4.13, 8.04], [8.59, 3.76, 7.94], [0.14, 6.17, 7.5], [2.63, 5.91, 6.14], [1.95, 5.16, 8.75], [3.28, 2.21, 2.31], [6.51, 7.21, 6.86], [3.58, 8.23, 5.9], [2.3, 8.26, 3.86], [3.61, 6.88, 0.98], [2.33, 0.23, 0.82], [7.29, 2.36, 3.23], [1.5, 2.4, 0.21], [2.23, 5.28, 2.37], [0.98, 8.03, 5.93], [5.2, 0.7, 0.77], [2.13, 3.49, 6.82], [4.57, 5.72, 0.55], [3.37, 7.56, 3.43], [7.08, 5.34, 0.04], [3.83, 6.71, 5.65], [7.71, 8.63, 2.62], [8.38, 5.3, 0.8], [6.61, 8.28, 7.97], [8.73, 7.87, 3.54], [8.5, 8.21, 5.07], [0.46, 5.05, 8.49], [6.17, 7.27, 1.26], [2.23, 6.14, 1.06], [0.33, 7.5, 8.4], [4.08, 3.04, 1.47], [4.17, 7.55, 8.52], [0.92, 1.3, 2.76], [3.53, 3.98, 4.34], [1.69, 1.51, 7.9], [6.02, 5.03, 2.35], [5.45, 7.5, 2.54], [8.6, 6.58, 1.57]], "H": [[8.42, 5.17, 5.57], [2.22, 4.25, 2.0], [4.11, 4.8, 0.83], [6.49, 2.19, 5.5], [8.38, 4.42, 1.45]]}}, "density": {"method": "It's an input.", "g_per_cm3": 2.73}, "pressure": {"method": "The static pressure at that density, in r²SCAN+rVV10 by our DFT code.", "known_error": "It was within 1.5 GPa of VASP's in 19 films. It depends on the quench, and isn't a prediction of a deposited film's stress.", "gpa": 9.2}, "thermal_conductivity": {"method": "Calculated by the harmonic theory of Allen and Feldman, in r²SCAN+rVV10 without spin, by our plane-wave PAW DFT code. That relaxed the cell's atoms again at its volume, to 0.003 eV/Å, and found its force constants by perturbation theory, at 500 eV and the k-point (¼, ¼, ¼). They were interpolated to 4×4×4 wavevectors. The long-ranged forces of the Born charges are left out in this cell, where the filled and empty levels at that k-point, which may be a defect's, lie within 0.5 eV, and the levels there are smeared by 0.05 eV. A mode's diffusivity sums its couplings to the others by the heat flux, and we gave that sum's delta function a Gaussian's standard deviation of 2.6 meV, which is four spacings of the lower half of the modes. The modes have Bose–Einstein statistics, and the structure is frozen at every temperature. Anharmonicity, the long free paths of sound waves, any electrons' heat and a film's interfaces are left out.", "known_error": "It failed its check, and can read far too low. For 17 films of silicon nitride, silicon and carbon at room temperature, it gave a median 0.7 of the measured value, and 0.4 to 1.0 for eight in ten. It told them apart no better than one constant does. Hydrogenated silicon came out at a third of the measured value, and a bulk diamond-like carbon at under a tenth. Three carbon films read 0.8 to 1.5 at room temperature, and 0.4 to 0.9 at 100 K.", "cautions": ["Some of these results are doubtful; see the notes after them."], "at_300_k_w_per_m_k": 1.86, "along_x_y_and_z_at_300_k_w_per_m_k": [1.91, 1.66, 2.01], "by_temperature_w_per_m_k": {"100 K": 0.425, "150 K": 0.82, "200 K": 1.22, "250 K": 1.57, "300 K": 1.86, "400 K": 2.29, "500 K": 2.56, "600 K": 2.73}, "notes_on_the_results": {"cautions": ["In this cell, halving or doubling the Gaussian changes the value at 300 K by 10%.", "In this cell, halving or doubling the Gaussian changes the value at 100 K by 34%."]}}, "run_times": ["r²SCAN+rVV10 relaxation, perturbation theory and Allen–Feldman sums in our DFT code (103 atoms): 286 s on 16 vCPUs (AMD EPYC)."]}